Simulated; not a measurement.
{"series": "Crystals in P6_3/mmc with 2 Sn and 2 X in the primitive cell: Hall coefficients", "what_changes": "the element X, and at times its site or the structure's type", "about": "These values are gathered from the members' own records, and the series may have further members that aren't given here. A pair of members is compared in the methods that have both. The methods disagree on it if two put it in opposite orders, each by more than any stated margin, and it's otherwise too close to tell if one is within that margin. Signs are counted likewise. A percentage is null where the mean size is within the margin. Agreement between methods doesn't show that they're right.", "quantities": [{"quantity": "the mean weak-field Hall coefficient at 295 K, for equal mean free paths, in 1e-10 m³/C", "methods_and_checks": ["Plane-wave PAW DFT, on perfect crystals at zero pressure, some of which may really be disordered, or stable only at another pressure or temperature. The main method is r²SCAN. Every method takes the main one's 0 K lattice. The transport is semiclassical, and the scattering isn't calculated: all states are assumed to have equal paths. The mean is a third of the Hall tensor's trace, and is negative for electrons. Our Hall coefficients missed their lab check, which was fixed beforehand for equal paths. In 15 nonmagnetic compounds at room temperature, two of them silicides and none an aluminide, the main method's differed from the measured ones by a median 59%, with one sign wrong, and 5 of 14 elements' signs were wrong too. For equal times the compounds' differed by 57%, with no sign wrong. With the phonons' own scattering they differed by 39%, with no sign wrong, in the 14 that gave a value. Most of the measurements are of films or were read off figures, and three doubtful ones were left out. Other studies of three of our worst misses, which we looked for only afterwards, differ from those used by up to tenfold and lie nearer to ours, so these figures may overstate our errors up to twofold."], "members": [{"member": "CuSn (P6_3/mmc)", "r²SCAN": -0.59, "PBEsol": -0.637, "LAK": -0.412, "HSE06": -0.584, "r²SCAN with spin–orbit coupling": -0.6}, {"member": "IrSn (P6_3/mmc)", "note": "In HSE06 the program warned of a possible lower state, with a gap or unpaired spins, though true metals can get that warning too. None was searched for. For a field along at least one axis, the Hall coefficient's sign depends on the scattering.", "r²SCAN": -0.823, "PBEsol": -0.915, "LAK": -0.78, "HSE06": -0.628, "r²SCAN with spin–orbit coupling": -0.812}, {"member": "AuSn (P6_3/mmc)", "r²SCAN": -1.55, "PBEsol": -1.57, "LAK": -1.56, "HSE06": -1.47, "r²SCAN with spin–orbit coupling": -1.56}], "agreement": {"margin": 0.05, "all methods": {"on_each_member's_sign": {"agree": 3, "disagree": 0}, "on_each_pair's_order": {"agree": 2, "disagree": 0, "too_close_to_tell": 1}}, "PBEsol against r²SCAN": {"on_each_member's_sign": {"agree": 3, "disagree": 0}, "on_each_pair's_order": {"agree": 3, "disagree": 0}, "mean_difference": -0.053, "mean_absolute_difference_as_percent_of_the_mean_size": 5.4, "mean_absolute_difference_in_changes_between_members_as_percent_of_their_mean_size": 7.5}, "LAK against r²SCAN": {"on_each_member's_sign": {"agree": 3, "disagree": 0}, "on_each_pair's_order": {"agree": 3, "disagree": 0}, "mean_difference": 0.0703, "mean_absolute_difference_as_percent_of_the_mean_size": 7.8, "mean_absolute_difference_in_changes_between_members_as_percent_of_their_mean_size": 19.6}, "HSE06 against r²SCAN": {"on_each_member's_sign": {"agree": 3, "disagree": 0}, "on_each_pair's_order": {"agree": 2, "disagree": 0, "too_close_to_tell": 1}, "mean_difference": 0.0937, "mean_absolute_difference_as_percent_of_the_mean_size": 9.5, "mean_absolute_difference_in_changes_between_members_as_percent_of_their_mean_size": 19.7}, "r²SCAN with spin–orbit coupling against r²SCAN": {"on_each_member's_sign": {"agree": 3, "disagree": 0}, "on_each_pair's_order": {"agree": 3, "disagree": 0}, "mean_difference": -0.003, "mean_absolute_difference_as_percent_of_the_mean_size": 1.0, "mean_absolute_difference_in_changes_between_members_as_percent_of_their_mean_size": 2.2}}}, {"quantity": "the mean weak-field Hall coefficient at 295 K, for equal relaxation times, in 1e-10 m³/C", "methods_and_checks": ["Plane-wave PAW DFT, on perfect crystals at zero pressure, some of which may really be disordered, or stable only at another pressure or temperature. The main method is r²SCAN. Every method takes the main one's 0 K lattice. The transport is semiclassical, and the scattering isn't calculated: all states are assumed to have equal times. The mean is a third of the Hall tensor's trace, and is negative for electrons. Our Hall coefficients missed their lab check, which was fixed beforehand for equal paths. In 15 nonmagnetic compounds at room temperature, two of them silicides and none an aluminide, the main method's differed from the measured ones by a median 59%, with one sign wrong, and 5 of 14 elements' signs were wrong too. For equal times the compounds' differed by 57%, with no sign wrong. With the phonons' own scattering they differed by 39%, with no sign wrong, in the 14 that gave a value. Most of the measurements are of films or were read off figures, and three doubtful ones were left out. Other studies of three of our worst misses, which we looked for only afterwards, differ from those used by up to tenfold and lie nearer to ours, so these figures may overstate our errors up to twofold."], "members": [{"member": "CuSn (P6_3/mmc)", "r²SCAN": -0.391, "PBEsol": -0.576, "LAK": -0.12, "HSE06": -0.443, "r²SCAN with spin–orbit coupling": -0.445}, {"member": "IrSn (P6_3/mmc)", "note": "In HSE06 the program warned of a possible lower state, with a gap or unpaired spins, though true metals can get that warning too. None was searched for. For a field along at least one axis, the Hall coefficient's sign depends on the scattering.", "r²SCAN": -0.627, "PBEsol": -0.701, "LAK": -0.616, "HSE06": -0.428, "r²SCAN with spin–orbit coupling": -0.569}, {"member": "AuSn (P6_3/mmc)", "r²SCAN": -1.45, "PBEsol": -1.41, "LAK": -1.51, "HSE06": -1.47, "r²SCAN with spin–orbit coupling": -1.53}], "agreement": {"margin": 0.05, "all methods": {"on_each_member's_sign": {"agree": 3, "disagree": 0}, "on_each_pair's_order": {"agree": 2, "disagree": 0, "too_close_to_tell": 1}}, "PBEsol against r²SCAN": {"on_each_member's_sign": {"agree": 3, "disagree": 0}, "on_each_pair's_order": {"agree": 3, "disagree": 0}, "mean_difference": -0.073, "mean_absolute_difference_as_percent_of_the_mean_size": 12.1, "mean_absolute_difference_in_changes_between_members_as_percent_of_their_mean_size": 21.2}, "LAK against r²SCAN": {"on_each_member's_sign": {"agree": 3, "disagree": 0}, "on_each_pair's_order": {"agree": 3, "disagree": 0}, "mean_difference": 0.074, "mean_absolute_difference_as_percent_of_the_mean_size": 13.9, "mean_absolute_difference_in_changes_between_members_as_percent_of_their_mean_size": 31.3}, "HSE06 against r²SCAN": {"on_each_member's_sign": {"agree": 3, "disagree": 0}, "on_each_pair's_order": {"agree": 2, "disagree": 0, "too_close_to_tell": 1}, "mean_difference": 0.0423, "mean_absolute_difference_as_percent_of_the_mean_size": 11.0, "mean_absolute_difference_in_changes_between_members_as_percent_of_their_mean_size": 23.7}, "r²SCAN with spin–orbit coupling against r²SCAN": {"on_each_member's_sign": {"agree": 3, "disagree": 0}, "on_each_pair's_order": {"agree": 3, "disagree": 0}, "mean_difference": -0.0253, "mean_absolute_difference_as_percent_of_the_mean_size": 7.8, "mean_absolute_difference_in_changes_between_members_as_percent_of_their_mean_size": 13.0}}}, {"quantity": "the mean weak-field Hall coefficient at 295 K, for the phonons' own scattering, in 1e-10 m³/C", "methods_and_checks": ["Plane-wave PAW DFT, on perfect crystals at zero pressure, some of which may really be disordered, or stable only at another pressure or temperature. The main method is r²SCAN. The linearised Boltzmann equation was solved at 295 K, at each functional's own 0 K lattice and without spin–orbit coupling, with harmonic phonons and their couplings from density-functional perturbation theory. It leaves out thermal expansion, anharmonicity, defects and all other scattering. The mean is a third of the Hall tensor's trace, and is negative for electrons. Our Hall coefficients missed their lab check, which was fixed beforehand for equal paths. In 15 nonmagnetic compounds at room temperature, two of them silicides and none an aluminide, the main method's differed from the measured ones by a median 59%, with one sign wrong, and 5 of 14 elements' signs were wrong too. For equal times the compounds' differed by 57%, with no sign wrong. With the phonons' own scattering they differed by 39%, with no sign wrong, in the 14 that gave a value. Most of the measurements are of films or were read off figures, and three doubtful ones were left out. Other studies of three of our worst misses, which we looked for only afterwards, differ from those used by up to tenfold and lie nearer to ours, so these figures may overstate our errors up to twofold."], "members": [{"member": "CuSn (P6_3/mmc)", "r²SCAN": -0.432, "PBEsol": -0.535, "RPBE": -0.75}, {"member": "IrSn (P6_3/mmc)", "note": "In HSE06 the program warned of a possible lower state, with a gap or unpaired spins, though true metals can get that warning too. None was searched for.", "r²SCAN": -0.022, "PBEsol": -0.083, "RPBE": -0.226}, {"member": "AuSn (P6_3/mmc)", "r²SCAN": -1.62, "PBEsol": -1.55, "RPBE": -1.49}], "agreement": {"margin": 0.05, "all methods": {"on_each_member's_sign": {"agree": 2, "disagree": 0, "too_close_to_tell": 1}, "on_each_pair's_order": {"agree": 3, "disagree": 0}}, "PBEsol against r²SCAN": {"on_each_member's_sign": {"agree": 2, "disagree": 0, "too_close_to_tell": 1}, "on_each_pair's_order": {"agree": 3, "disagree": 0}, "mean_difference": -0.0313, "mean_absolute_difference_as_percent_of_the_mean_size": 11.3, "mean_absolute_difference_in_changes_between_members_as_percent_of_their_mean_size": 10.8}, "RPBE against r²SCAN": {"on_each_member's_sign": {"agree": 2, "disagree": 0, "too_close_to_tell": 1}, "on_each_pair's_order": {"agree": 3, "disagree": 0}, "mean_difference": -0.131, "mean_absolute_difference_as_percent_of_the_mean_size": 31.4, "mean_absolute_difference_in_changes_between_members_as_percent_of_their_mean_size": 28.0}}}, {"quantity": "the transverse magnetoresistance at 295 K, in 10 T and for a path of 10 nm, in %", "methods_and_checks": ["Plane-wave PAW DFT, on perfect crystals at zero pressure, some of which may really be disordered, or stable only at another pressure or temperature. The main method is r²SCAN. Every method takes the main one's 0 K lattice. The transport is semiclassical, and the scattering isn't calculated: all states are assumed to have equal paths. It's a mean over three axes at right angles, and has no lab check."], "members": [{"member": "CuSn (P6_3/mmc)", "r²SCAN": 1.1, "PBEsol": 1.1, "LAK": 0.99, "HSE06": 1.1, "r²SCAN with spin–orbit coupling": 1.4}, {"member": "IrSn (P6_3/mmc)", "note": "In HSE06 the program warned of a possible lower state, with a gap or unpaired spins, though true metals can get that warning too. None was searched for.", "r²SCAN": 1.1, "PBEsol": 1.2, "LAK": 1.0, "HSE06": 0.95, "r²SCAN with spin–orbit coupling": 1.0}, {"member": "AuSn (P6_3/mmc)", "r²SCAN": 0.8, "PBEsol": 0.8, "LAK": 0.81, "HSE06": 0.79, "r²SCAN with spin–orbit coupling": 1.1}], "agreement": {"margin": 0.01, "all methods": {"on_each_member's_sign": {"agree": 3, "disagree": 0}, "on_each_pair's_order": {"agree": 1, "disagree": 2}}, "PBEsol against r²SCAN": {"on_each_member's_sign": {"agree": 3, "disagree": 0}, "on_each_pair's_order": {"agree": 2, "disagree": 0, "too_close_to_tell": 1}, "mean_difference": 0.0333, "mean_absolute_difference_as_percent_of_the_mean_size": 3.3, "mean_absolute_difference_in_changes_between_members_as_percent_of_their_mean_size": 33.3}, "LAK against r²SCAN": {"on_each_member's_sign": {"agree": 3, "disagree": 0}, "on_each_pair's_order": {"agree": 2, "disagree": 0, "too_close_to_tell": 1}, "mean_difference": -0.0667, "mean_absolute_difference_as_percent_of_the_mean_size": 7.3, "mean_absolute_difference_in_changes_between_members_as_percent_of_their_mean_size": 40.0}, "HSE06 against r²SCAN": {"on_each_member's_sign": {"agree": 3, "disagree": 0}, "on_each_pair's_order": {"agree": 2, "disagree": 0, "too_close_to_tell": 1}, "mean_difference": -0.0533, "mean_absolute_difference_as_percent_of_the_mean_size": 5.3, "mean_absolute_difference_in_changes_between_members_as_percent_of_their_mean_size": 50.0}, "r²SCAN with spin–orbit coupling against r²SCAN": {"on_each_member's_sign": {"agree": 3, "disagree": 0}, "on_each_pair's_order": {"agree": 1, "disagree": 1, "too_close_to_tell": 1}, "mean_difference": 0.167, "mean_absolute_difference_as_percent_of_the_mean_size": 23.3, "mean_absolute_difference_in_changes_between_members_as_percent_of_their_mean_size": 133.3}}}]}